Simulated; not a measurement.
{"material": "Ga0.75Sc0.25N with Y on 12.5% of the cation sites, stress-free", "series": ["Wurtzites with 6 Y on cation sites, in a cell of 48 formula units, stress-free: the host changes", "Ga0.75Sc0.25N with 6 X on cation sites, in a cell of 48 formula units, stress-free: the element X changes", "Ga0.75Sc0.25N with n Y on cation sites, in a cell of 48 formula units, stress-free: the number n changes"], "method": "Plane-wave PAW DFT in our DFT code, with static nuclei, in a neutral periodic cell of 48 formula units, Ga30Sc12Y6N48. Structures were searched with the learned potential PET-MAD, which also proposed the steps, and relaxed on r²SCAN+rVV10's forces at the k-point (¼, ¼, ¼). Values in r²SCAN, PBEsol and LDA are each relaxed again in that functional, on its own lattice, and HSE06's are single points on the r²SCAN+rVV10 structures. Energies, gaps and charges are taken on four k-points that include Γ, after a search for lower electronic states, which also tries spin in the main method, and in the others if the gap is narrow. A gap is between the last filled and the first empty level there, a defect's included. The smooth cutoff is centred at 570 eV, or 510 eV in HSE06. The cell's size and c/a are free, and it keeps its hexagonal shape. The cations are in one fixed quasi-random arrangement. Coordinations are Hoppe's effective ones, with their weighted bond lengths. The dopants' and vacancies' sites aren't searched again in the reversed state, so it can differ in energy. Uniform reversal is a climbing elastic band on which the columns of atoms along c are held in step. The atoms are otherwise free. A barrier is its top over the starting state. That top wasn't tested for a second unstable direction, so a lower way may lie beside it. The polarisation is half the charge that a reversal moves along c, by Berry phases. Those phases, and the images' and the reversed state's energies, are at (¼, ¼, ¼). The steepest slope is the field along c at which the band's own path would run downhill throughout. Nothing is relaxed in a field, so it only estimates the intrinsic coercive field. Real films switch by nuclei and moving walls, at lower fields. The free path holds no atoms, and its barrier depends on the cell's size. It was searched with PET-MAD, on which its way between the saddles rests. The other methods have only the saddle that is highest in the main one.", "known_errors": ["The checks against measurements give mean differences, for r²SCAN+rVV10 unless another method is named. Our marks were set beforehand. A value's is in brackets, and changes between compositions or stresses have to be within 50% of their size, with 80% going the right way.", "The polarisation, against the remanent one of AlScN, AlBN, AlYN, AlGdN, GaScN and ZnMgO films: 7% off on 15 values (mark 10%); the changes are 37% off; 6 of 6 go the right way. This met our marks.", "The steepest slope of a uniform reversal's energy against its polarisation, in stress-free cells, against alloy films' coercive fields: 4.0 times as large on 9 values (mark 50%). This missed our marks. In clamped AlScN it's 6 times. Films switch by nuclei and moving walls.", "That slope's relative changes, against those of coercive fields: the changes are 39% off; 12 of 14 go the right way. This met our marks.", "Barriers have no measured values. Other dopants weren't checked, nor the effects of vacancies.", "VASP's r²SCAN+rVV10 differs by 1% on 6 barriers (of 228 meV per formula unit on average).", "In undoped crystals, on 24 barriers (of 409 meV per formula unit on average), the differences from the RPA are 3% for r²SCAN+rVV10, 4% for r²SCAN, 8% for PBEsol, 4% for LDA and 2% for HSE06.", "The free path is searched twice, the second time harder, and the lower sound one is kept. ", "Our DFT code warns that the Berry phases' mesh is coarse, but 2×2×4 k-points changed 7 polarisations by 0.2% at most.", "Another quasi-random arrangement of the dopants changed 12 uniform barriers by 4% on average, and 19 meV per formula unit at most."], "starting_state": {"r²SCAN+rVV10": {"a_A": 3.363, "c_A": 5.183, "c_over_a": 1.541, "mean_u": 0.3933, "least_and_most_buckling_of_a_column_A": [0.37, 0.66], "volume_per_cation_site_A3": 25.39, "by_element": {"Ga": {"coordination": 4.0, "bond_A": 1.965, "bader_charge_e": 1.63}, "Y": {"coordination": 4.1, "bond_A": 2.225, "bader_charge_e": 1.99}, "Sc": {"coordination": 4.0, "bond_A": 2.09, "bader_charge_e": 1.89}, "N": {"coordination": 3.8, "bond_A": 2.008, "bader_charge_e": -1.74}}}, "gap_eV": {"r²SCAN+rVV10": 2.63, "HSE06": 3.41}}, "uniform_reversal": {"by the layered hexagonal structure": {"motion": "Each buckled layer flattens, and buckles the other way.", "barrier_meV_per_formula_unit": {"r²SCAN+rVV10": 188.6, "r²SCAN": 198.1, "PBEsol": 167.0, "LDA": 168.3, "HSE06": 194.9}, "polarisation_uC_per_cm2": {"r²SCAN+rVV10": 106.8, "r²SCAN": 107.3, "PBEsol": 106.9, "LDA": 108.1}, "steepest_slope_as_a_field_there_and_back_MV_per_cm": {"r²SCAN+rVV10": [18.6, 18.6], "r²SCAN": [18.7, 18.9], "PBEsol": [16.0, 16.3], "LDA": [17.1, 17.0]}, "reversed_state's_energy_meV_per_formula_unit": {"r²SCAN+rVV10": 4.2, "r²SCAN": 3.8, "PBEsol": 3.1, "LDA": 3.8}, "r²SCAN+rVV10": {"anions'_mean_travel_against_the_cations_A": 1.115, "effective_charge_of_an_anion_over_that_travel_e": -3.04, "images": {"charge_switched_uC_per_cm2": [0.0, 6.9, 16.0, 28.5, 47.2, 74.8, 108.4, 141.3, 168.3, 186.3, 198.4, 207.2, 213.7], "energy_meV_per_formula_unit": [0.0, 7.1, 29.5, 66.1, 114.4, 165.2, 188.2, 165.7, 115.8, 69.0, 33.3, 11.3, 4.2], "largest_force_left_eV_per_A": 0.04}}, "top": {"r²SCAN+rVV10": {"a_A": 3.499, "c_A": 4.631, "c_over_a": 1.324, "mean_u": 0.5019, "least_and_most_buckling_of_a_column_A": [-0.02, 0.01], "volume_per_cation_site_A3": 24.55, "by_element": {"Ga": {"coordination": 3.8, "bond_A": 1.996, "bader_charge_e": 1.65}, "Y": {"coordination": 4.8, "bond_A": 2.249, "bader_charge_e": 1.98}, "Sc": {"coordination": 4.6, "bond_A": 2.134, "bader_charge_e": 1.9}, "N": {"coordination": 4.0, "bond_A": 2.051, "bader_charge_e": -1.75}}}, "gap_eV": {"r²SCAN+rVV10": 1.8, "HSE06": 2.53}}}}, "lowest_free_path_found": {"search": "PET-MAD relaxed 10 paths, towards 1 reversed state. The one that was kept, by its r²SCAN+rVV10 top, began as the route by the layered hexagonal structure, taken by single columns. It has 18 high summits in PET-MAD, of which r²SCAN+rVV10 refined 2.", "barrier_meV_per_formula_unit": {"r²SCAN+rVV10": 69.7, "r²SCAN": 65.7, "PBEsol": 64.4, "LDA": 68.5, "HSE06": 63.4}, "r²SCAN+rVV10": {"barrier_eV_per_cell": 3.35, "barrier_over_the_lowest_uniform_one": 0.37, "columns_at_the_top": {"under a fifth of the way": 9, "on their way": 1, "over four fifths of the way": 14}}, "top": {"r²SCAN+rVV10": {"a_A": 3.381, "c_A": 5.21, "c_over_a": 1.541, "mean_u": 0.5199, "least_and_most_buckling_of_a_column_A": [-0.67, 0.66], "volume_per_cation_site_A3": 25.78, "by_element": {"Ga": {"coordination": 3.9, "bond_A": 1.961, "bader_charge_e": 1.63}, "Y": {"coordination": 4.2, "bond_A": 2.237, "bader_charge_e": 2.0}, "Sc": {"coordination": 4.0, "bond_A": 2.088, "bader_charge_e": 1.89}, "N": {"coordination": 3.7, "bond_A": 2.005, "bader_charge_e": -1.74}}}, "gap_eV": {"r²SCAN+rVV10": 2.41, "HSE06": 3.17}}}, "changes": {"from": "GaN with Sc on 25% of the cation sites, stress-free", "the barrier to uniform reversal by the layered hexagonal structure, in meV per formula unit": {"r²SCAN+rVV10": -79.6, "r²SCAN": -80.7, "PBEsol": -81.3, "LDA": -83.8, "HSE06": -81.2, "methods_agree_on_the_sign": "yes"}, "the barrier on the lowest free path found, in meV per formula unit": {"r²SCAN+rVV10": -25.7, "r²SCAN": -25.0, "PBEsol": -24.3, "LDA": -25.9, "HSE06": -24.7, "methods_agree_on_the_sign": "yes"}, "the polarisation that reverses by the layered hexagonal structure, in μC/cm²": {"r²SCAN+rVV10": -14.6, "r²SCAN": -13.8, "PBEsol": -14.6, "LDA": -15.6, "methods_agree_on_the_sign": "yes"}}, "r²SCAN+rVV10_structure_at_the_top_by_the_layered_hexagonal_structure": {"cell_A": [[10.497, 0.0, 0.0], [0.0, 12.121, 0.0], [0.0, 0.0, 9.263]], "fractional_positions": {"Ga": "0.9985 0.0011 0.9761; 0.1645 0.2439 0.9721; 0.9976 0.1584 0.2212; 0.1750 0.4111 0.2192; 0.9923 0.9987 0.4701; 0.9964 0.1534 0.7218; 0.0001 0.4965 0.9813; 0.1631 0.9229 0.2230; 0.0038 0.5017 0.4673; 0.1654 0.7549 0.4737; 0.9956 0.6749 0.7275; 0.1601 0.9182 0.7212; 0.3386 0.1657 0.2184; 0.4968 0.4090 0.2251; 0.5096 0.2447 0.4775; 0.3340 0.5041 0.9719; 0.5002 0.7557 0.9728; 0.5014 0.9238 0.2189; 0.4994 0.7553 0.4727; 0.5049 0.9178 0.7275; 0.8434 0.2431 0.9769; 0.6672 0.1637 0.2166; 0.6663 0.0057 0.4728; 0.8283 0.2365 0.4681; 0.6721 0.1590 0.7309; 0.8304 0.7571 0.9772; 0.8309 0.9246 0.2233; 0.6629 0.4971 0.4639; 0.6650 0.6741 0.7265; 0.8323 0.9221 0.7289", "Y": "0.1649 0.2436 0.4642; 0.1649 0.4196 0.7320; 0.0000 0.6669 0.2222; 0.8346 0.4105 0.7153; 0.6658 0.5042 0.9785; 0.8267 0.7567 0.4841", "Sc": "0.1602 0.7554 0.9651; 0.3274 0.9970 0.9747; 0.5025 0.2499 0.9728; 0.3380 0.9919 0.4712; 0.3380 0.1601 0.7252; 0.5035 0.4170 0.7139; 0.3356 0.6743 0.2194; 0.3369 0.5044 0.4651; 0.3375 0.6772 0.7194; 0.6712 0.9984 0.9758; 0.8374 0.4029 0.2287; 0.6565 0.6755 0.2248", "N": "0.9984 0.9977 0.2226; 0.1723 0.2443 0.2124; 0.9851 0.1559 0.4614; 0.1631 0.4250 0.4695; 0.9981 0.9957 0.7251; 0.1543 0.2334 0.7271; 0.0020 0.1629 0.9845; 0.1699 0.4180 0.9815; 0.0122 0.4838 0.2239; 0.1738 0.7659 0.2142; 0.0116 0.6642 0.4784; 0.1525 0.9155 0.4722; 0.9963 0.5202 0.7263; 0.1565 0.7580 0.7291; 0.9873 0.6627 0.9731; 0.1546 0.9237 0.9735; 0.3326 0.0037 0.2248; 0.5010 0.2461 0.2197; 0.3544 0.1614 0.4815; 0.5080 0.4058 0.4748; 0.3328 0.9869 0.7228; 0.5161 0.2428 0.7322; 0.3280 0.1679 0.9648; 0.4826 0.4171 0.9668; 0.3377 0.4941 0.2293; 0.4953 0.7673 0.2241; 0.3318 0.6822 0.4718; 0.5142 0.9149 0.4727; 0.3425 0.5103 0.7100; 0.5115 0.7598 0.7233; 0.3391 0.6668 0.9712; 0.4982 0.9129 0.9755; 0.6649 0.0026 0.2209; 0.8332 0.2343 0.2292; 0.6649 0.1644 0.4691; 0.8338 0.4141 0.4659; 0.6659 0.9989 0.7295; 0.8362 0.2257 0.7179; 0.6817 0.1703 0.9798; 0.8483 0.4036 0.9796; 0.6583 0.4935 0.2255; 0.8222 0.7665 0.2258; 0.6477 0.6584 0.4692; 0.8275 0.9357 0.4788; 0.6630 0.5159 0.7213; 0.8300 0.7571 0.7339; 0.6648 0.6858 0.9815; 0.8430 0.9167 0.9741"}}, "run_times": ["one route's r²SCAN+rVV10 relaxations and elastic bands in our DFT code, with starts and steps from PET-MAD (96 atoms): 2,490 s on 8 vCPUs (Intel Xeon).", "a search for paths with PET-MAD, and its r²SCAN+rVV10 saddles in our DFT code, 2 runs (96 atoms): 4,213 to 11,132 s each on 8 vCPUs (AMD EPYC, Intel Xeon).", "r²SCAN+rVV10 single points in our DFT code, with a search for lower electronic states and Bader charges (96 atoms): 781 s on 8 vCPUs (AMD EPYC).", "the phases, bands and saddle relaxed again in r²SCAN, in our DFT code, with steps from PET-MAD (96 atoms): 812 s on 8 vCPUs (Intel Xeon).", "r²SCAN single points in our DFT code, with a search for lower electronic states (96 atoms): 698 s on 8 vCPUs (AMD EPYC).", "the phases, bands and saddle relaxed again in PBEsol, in our DFT code, with steps from PET-MAD (96 atoms): 404 s on 8 vCPUs (AMD EPYC).", "PBEsol single points in our DFT code, with a search for lower electronic states (96 atoms): 86 s on 8 vCPUs (AMD EPYC).", "the phases, bands and saddle relaxed again in LDA, in our DFT code, with steps from PET-MAD (96 atoms): 731 s on 8 vCPUs (Intel Xeon).", "LDA single points in our DFT code, with a search for lower electronic states (96 atoms): 101 s on 8 vCPUs (AMD EPYC).", "HSE06 single points in our DFT code, with a search for lower electronic states (96 atoms): 1,748 s on 16 vCPUs (Intel Xeon).", "r²SCAN+rVV10 single points in our DFT code, with a search for lower electronic states and Berry phases (96 atoms): 1,143 s on 8 vCPUs (Intel Xeon).", "r²SCAN single points in our DFT code, with a search for lower electronic states and Berry phases (96 atoms): 711 s on 8 vCPUs (AMD EPYC).", "PBEsol single points in our DFT code, with a search for lower electronic states and Berry phases (96 atoms): 229 s on 8 vCPUs (AMD EPYC 9755).", "LDA single points in our DFT code, with a search for lower electronic states and Berry phases (96 atoms): 751 s on 8 vCPUs (Intel Xeon)."]}